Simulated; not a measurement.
{"formula": "Li2NdGdF8", "space_group": "I-4", "property": "refractive index and optical absorption", "method": {"name": "r²SCAN by independent particles, moved to HSE06's gap, without excitons, local fields, phonons or spin–orbit coupling", "program": "our DFT code", "known_error": "We have no test on magnets or with 4f electrons held in the core, and in our tests on 54 other crystals with direct gaps over 1.2 eV, it missed the refractive index measured below the gap by 3% on average."}, "notes": ["In a magnet one shift for all transitions is crude, and those within an ion's own shell, which colour many such crystals, are missing. The 4f electrons of Nd are held in the core, so every transition from or to them is missing, and the real crystal can absorb light below these onsets. r²SCAN misplaces the f levels of Gd, so the transitions from or to them are unreliable.", "Spin–orbit coupling, which is left out, may lower the onsets.", "The onsets rest on HSE06's gap, which is too narrow in such halides, and leave out excitons, which lower a real edge and so take back part of that error. In our tests on five, that gap lay from 1.5 eV under the measured edge of absorption to 0.3 above it.", "Coordinates of k are in the reciprocal axes of the conventional cell.", "The remaining notes are on the crystal's structure and ground state.", "Nd is calculated as trivalent, with its 4f electrons held in the core, so their moment and levels are left out. Its PAW file is pslibrary's, regenerated with an added f projector that was set by agreement with VASP.", "The gap in r²SCAN is usually too narrow, but the 4f levels that are left out, above all Pr's and Tb's, can really lie inside a wide gap, and make the real one narrower still.", "r²SCAN can choose the wrong magnetic order, or give one to a crystal that really has none."], "caution": "The crystal's structure or ground state is in some doubt; see the notes after the results.", "structure": {"cell": {"a": 5.237, "c": 11.123}, "sites": [["Li", "2a", 0, 0, 0], ["Li", "2c", 0, 0.5, 0.25], ["Nd", "2b", 0, 0, 0.5], ["Gd", "2d", 0, 0.5, 0.75], ["F", "8g", 0.1528, 0.2771, 0.9181], ["F", "8g", 0.1616, 0.7775, 0.3281]], "relaxed_in": "r²SCAN", "starting_structure": "a calculated one from the Alexandria database"}, "values": {"refractive_index_at_long_wavelengths": 1.47, "electronic_permittivity": 2.16, "refractive_index_at_589_nm": 1.47, "refractive_index_at_589_nm_by_polarisation": {"across c": 1.47, "along c": 1.49}, "birefringence_at_long_wavelengths": 0.015, "birefringence_at_589_nm": 0.016, "abbe_number": 120, "onset_of_direct_absorption_at_1_per_μm_eV": 9.97, "onset_above_band_gap_eV": 0.01, "onset_of_direct_absorption_at_10_per_μm_eV": 11.5, "direct_absorption_at_589_nm_per_μm": 0, "efficiency_of_an_ideal_solar_cell_0.5_μm_thick_by_direct_absorption_percent": 0.0}, "ground_state": {"method": "r²SCAN", "program": "our DFT code", "energy_above_hull_meV_per_atom": 16, "magnetic_order_without_the_4f_moments_of_Nd": "ferromagnetic", "kind_of_order_is_decided_in_this_method": false}, "notes_on_the_results": {"notes": ["Every transition is moved up by 3.04 eV, which makes the least direct gap 9.96 eV, as in HSE06. That is also its band gap.", "The transition across r²SCAN's least direct gap, at the zone-boundary point k = (0, 0, 1), is weak: its Kane energy 2|p|²/m is 0.01 eV, as a mean over polarisations. Several states lie at each end, and the Kane energy is summed over those at one end. The first transition at that point whose mean Kane energy is 1 eV or more lies 2.53 eV higher.", "The polarisations' onsets lie close together: their spread, from where one reaches 1 per μm to where all do, is 0.01 eV.", "Up to 17 eV, the mean ε₂, smoothed by 0.1 eV, has peaks of 0.25 at 10.3 eV and 4.0 at 14.1 eV.", "The remaining notes are on the crystal's structure and ground state.", "The magnetic order is undecided, since the lowest states are too close to rank with confidence."]}, "run_times": {"this_property": ["Our DFT code, HSE06 single point with band energies (12 atoms, 32 k-points, bands at 4 k-points, spin-polarised): 47 s on 16 vCPUs (AMD EPYC).", "Our DFT code, r²SCAN single point with independent-particle optics (12 atoms, 256 k-points, 105 bands, k·p interpolation between the k-points, spin-polarised): 52 s on 4 vCPUs (AMD EPYC).", "Our DFT code, r²SCAN single point with independent-particle optics (12 atoms, 256 k-points, 1 k-point for the optics, 43 empty bands, spin-polarised): 2.7 min on 4 vCPUs (Intel Xeon).", "Together these used 27 vCPU-minutes."]}}